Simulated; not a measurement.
{"formula": "Cd2Sn2As3P", "space_group": "C2", "property": "spontaneous polarisation and its reversal", "method": {"name": "r²SCAN+rVV10, with a search for a non-polar structure from which the Berry phase could be followed, at 0 K", "program": "The DFT code, with our own scripts for that search", "known_error": "The error of these figures isn't known, since our tests against measurement counted no such run."}, "notes": ["Of six far references that were found, DFT was given only the two that a learned potential, PET-OMat, chose after relaxing each itself. No value here is the potential's.", "The search can miss a real ferroelectric, as in our tests it did NaNO₂, which reverses by turning its groups.", "The values leave out spin–orbit coupling."], "caution": "Some of these results are doubtful; see the notes after them.", "structure": {"cell": {"a": 13.291, "b": 6.078, "c": 6.041, "beta": 116.77}, "sites": [["Cd", "4c", 0.1203, 0, 0.8598], ["Sn", "4c", 0.1243, 0.4888, 0.3771], ["As", "2a", 0, 0.7384, 0], ["As", "4c", 0.2503, 0.7401, 0.7495], ["P", "2b", 0, 0.2547, 0.5]], "relaxed_in": "r²SCAN+rVV10", "starting_structure": "a calculated one from the Open Quantum Materials Database"}, "values": {"spontaneous_polarisation_μC_per_cm2": null, "switching_barrier_upper_bound_meV_per_atom": null, "polar_well_depth_upper_bound_meV_per_atom": null, "ideal_switching_field_upper_bound_MV_per_cm": null}, "ground_state": {"method": "r²SCAN+rVV10", "program": "dft", "energy_above_hull_meV_per_atom": 2, "magnetic_order": "none"}, "notes_on_the_results": {"notes": ["This run failed a check, so its figures are only in these notes, as calculated, and aren't given as values. The non-polar structure that was found is so distant that, without a firm path to it, it says little of the polar well.", "No polarisation or barrier is given. The reference is a non-polar structure halfway to the reversed crystal, but it has no gap, or one under 0.15 eV, in r²SCAN+rVV10 (whose gaps are usually too narrow). Each atom is taken straight to a nearby place of its kind in the reversed copy, so routes on which a group turns far, and most on which layers slide, aren't tried.", "Relaxed with its symmetry held, the reference has space group Immm, and came out 394 meV per atom above the crystal.", "With its own axes and origin, it has a = 4.801 Å, b = 5.422 Å and c = 13.597 Å, with Cd at 4i (0, 0, 0.3923), Sn at 4i (0, 0, 0.126), As at 2b (0, 0.5, 0.5), As at 4j (0.5, 0, 0.2954) and P at 2d (0.5, 0, 0.5).", "Another reference, in space group C222, lies 397 meV per atom above the crystal. It gives no polarisation, since it has no gap, or one under 0.15 eV, in r²SCAN+rVV10 (whose gaps are usually too narrow).", "The reference lies so high that it says little of how firmly the crystal is polar, and no depth is given for the polar well.", "The search found only far references, which take a large shear, or a shift of over 1.2 Å for some atom or 0.56 Å as a root mean square. A real crystal may well not switch by so long a route.", "The remaining notes are on the crystal's structure and ground state.", "In r²SCAN+rVV10, a gap as narrow as this crystal's is often half the real one, or less."]}, "run_times": {"this_property": ["The learned potential PET-OMat, screening of polarisation-switching paths (8 atoms, 6 paths): 22 s on 4 vCPUs (AMD EPYC).", "r²SCAN+rVV10 relaxation, 7 runs (8 atoms): from 11 s (216 k-points, 2 steps) to 27 s (480 k-points, 7 steps) on 16 vCPUs (AMD EPYC), summing to 2.4 min.", "r²SCAN+rVV10 single point (8 atoms, 480 k-points): 14 s on 16 vCPUs (AMD EPYC).", "Together these used 43 vCPU-minutes."]}}